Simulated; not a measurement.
{"formula": "K3Ti2Br9", "space_group": "P2_1", "property": "relaxed structure and formation energy", "method": {"name": "r²SCAN+U+rVV10 (U = 1.4 eV on Ti)", "program": "dft", "known_error": "On oxides and halides with a U in our tests, it missed measured formation enthalpies by 0.03 eV per atom and volumes by 2% on average. Its competing phases and elements may have used one too. Put on one zero, their energies agreed within 0.13 meV per atom in nine of ten, but about one magnetic run in fifty ended in another state."}, "notes": ["A learned potential took the relaxation's first steps, and DFT finished it. No distortion of lower symmetry was looked for, except any that an order of spins or orbitals brings, so the crystal may be unstable against one.", "The hull is built from a list of measured and predicted phases of these elements, in the same method. Most of those were relaxed by a learned potential and then loosely by DFT, which in a few left the potential's cell as it was.", "The energies of the metals with a U, and of O₂, F₂ and Cl₂, each have a shift that is fitted to measured formation enthalpies.", "A label such as K1 counts that element's sites, in the structure's order.", "The formation energy is relative to bcc K, Ti's fitted energy and solid Br₂.", "In our tests on five chlorides and bromides, the gap in r²SCAN with a U was up to 1.5 eV too narrow.", "r²SCAN+U+rVV10 can choose the wrong magnetic order, or give one to a crystal that really has none.", "A U can give moments to a compound with one d electron that really has none, as it does the metal SrVO₃, and VO₂, whose ions really pair.", "With a U, an order of the d orbitals can distort a crystal far more than it really does."], "caution": "Some of these results are doubtful; see the notes after them.", "values": {"formation_energy_eV_per_atom": -1.679, "energy_above_hull_meV_per_atom": 0, "band_gap_eV": 1.68, "gap_is_direct": true, "least_direct_gap_eV": 1.68, "density_g_per_cm3": 3.59, "volume_Å3_per_atom": 30.82, "magnetic_order": "antiferromagnetic", "kind_of_order_is_decided_in_this_method": true, "net_moment_μB_per_formula_unit": 0.0, "dimensions_of_bonding": 3, "is_polar": true, "nearest_neighbours_Å": {"Ti–Br": 2.49, "K–Br": 3.31}, "neighbours": {"K1": "12 Br at 3.35 to 4.05 Å [distorted KBr₁₂ anticuboctahedron]", "K2 and K3": "11 Br at 3.31 to 4.19 Å and 1 Ti at 4.05 Å [1 more Br at 4.36 to 4.39 Å]", "Ti1 and Ti2": "6 Br at 2.49 to 2.69 Å [TiBr₆ octahedron, angles 84 to 97°]", "Br1": "2 Ti at 2.68 and 2.69 Å (78° apart) and 4 K (1 at 3.36 and 3 at 4.02 to 4.19 Å)", "Br2 and Br5": "1 Ti at 2.49 to 2.50 Å and 4 K (2 at 3.31 to 3.40 and 2 at 3.91 to 4.11 Å)", "Br3 and Br7": "1 Ti at 2.50 to 2.54 Å and 4 K (3 at 3.31 to 3.67 and 1 at 4.08 to 4.13 Å)", "Br4": "1 Ti at 2.54 Å and 3 K (1 at 3.32, 1 at 3.48 and 1 at 3.52 Å)", "Br6": "1 Ti at 2.50 Å and 4 K at 3.37 to 4.09 Å", "Br8 and Br9": "2 Ti at 2.68 to 2.69 Å (78° apart) and 3 K (1 at 3.35 to 3.36 and 2 at 3.80 to 4.05 Å)"}, "shortest_distances_of_other_pairs_Å": {"Ti–Ti": 3.38}, "lowest_mixture_of_other_formulas": [{"formula": "TiBr3", "space_group": "P-1", "share_of_atoms": 0.571, "formation_energy_eV_per_atom": -1.432, "structure_is_from": "the Materials Project"}, {"formula": "KBr", "space_group": "Fm-3m", "share_of_atoms": 0.429, "formation_energy_eV_per_atom": -1.979, "structure_is_from": "the Materials Project"}], "energy_above_that_mixture_meV_per_atom": -13}, "structure": {"cell": {"a": 7.334, "b": 18.36, "c": 7.378, "beta": 119.69}, "sites": [["K", "2a", 0.0079, 0, 0.0069], ["K", "2a", 0.3249, 0.6886, 0.7046], ["K", "2a", 0.3406, 0.3124, 0.628], ["Ti", "2a", 0.3404, 0.9092, 0.6916], ["Ti", "2a", 0.3459, 0.0923, 0.6537], ["Br", "2a", 0.0192, 0.0033, 0.5577], ["Br", "2a", 0.1185, 0.8333, 0.3768], ["Br", "2a", 0.1311, 0.1601, 0.3114], ["Br", "2a", 0.2258, 0.8419, 0.9197], ["Br", "2a", 0.2276, 0.1713, 0.8505], ["Br", "2a", 0.3222, 0.6596, 0.2524], ["Br", "2a", 0.3278, 0.338, 0.1771], ["Br", "2a", 0.4551, 0.508, 0.0047], ["Br", "2a", 0.4563, 0.9911, 0.4641]], "relaxed_in": "r²SCAN+U+rVV10 (U = 1.4 eV on Ti)", "before_relaxation": {"source": "a calculated one from the Materials Cloud three-dimensional crystals database, as copied in the data set Massive Atomic Diversity", "space_group": "P6_3/m", "cell": {"a": 7.365, "c": 17.927}, "sites": [["K", "2a", 0, 0, 0.25], ["K", "4f", "1/3", "2/3", 0.0557], ["Ti", "4f", "1/3", "2/3", 0.6705], ["Br", "6h", 0.454, 0.0014, 0.25], ["Br", "12i", 0.121, 0.344, 0.5917]]}}, "notes_on_the_results": {"notes": ["In a separate calculation of its elastic constants at 0 K, a strain lowered the structure's energy, so it came out mechanically unstable. These values are for it undistorted.", "The crystal's relaxation began in space group P6_3/m with 28 atoms in the primitive cell, and didn't keep that symmetry.", "Through its 6 Br, each Ti shares a face with 1 Ti. That count leaves out K.", "No other structure of this formula was found to lie lower.", "Occupations of the d shells' natural orbitals, out of 1 for each spin, with U = 1.4 eV on Ti: Ti2, majority 0.98, 0.29, 0.26, 0.11 × 2 and minority 0.24, 0.23, 0.10, 0.09, 0.07; Ti1, majority 0.98, 0.29, 0.26, 0.11 × 2 and minority 0.24, 0.23, 0.10, 0.09, 0.07.", "The electrons with a U may settle in several states, and this is the lowest that a search found in this cell. The orbitals with a U have less symmetry than the starting structure, and the atoms were free to follow.", "The band gap is direct, at the zone-boundary point k = (0.5, 0, −0.5). The valence bands are as high at the zone-boundary point k = (0, 0, 0.5), to within 0.01 eV. Here k is in the reciprocal axes of the conventional cell."]}, "run_times": {"relaxation_and_ground_state": ["The learned potential PET-MAD, first guess at the structure, which DFT may not use (28 atoms): 14 s on 4 vCPUs (AMD EPYC).", "r²SCAN+U+rVV10 single point (28 atoms, 18 k-points, spin-polarised): 36 s on 16 vCPUs (AMD EPYC).", "r²SCAN+U+rVV10 search for the lowest filling of the orbitals, 2 runs (28 atoms, 4 k-points, spin-polarised, light settings): 34 to 35 min each on 4 vCPUs (AMD EPYC).", "r²SCAN+U+rVV10 search for the lowest filling of the orbitals (28 atoms, 4 k-points, spin-polarised, light settings): 4.0 min on 16 vCPUs (AMD EPYC).", "r²SCAN+U+rVV10 single point, 27 runs (spin-polarised): from 23 s (28 atoms, 9 k-points, light settings) to 3.7 min (28 atoms, 42 k-points) on 16 vCPUs (AMD EPYC), summing to 28 min.", "r²SCAN+U+rVV10 single point (28 atoms, 12 k-points, light settings): 23 s on 4 vCPUs (AMD EPYC).", "r²SCAN+U+rVV10 relaxation, 4 runs (28 atoms, spin-polarised): from 75 s (12 k-points, 6 steps) to 5.9 min (18 k-points, 13 steps) on 16 vCPUs (AMD EPYC), summing to 10 min.", "r²SCAN+U+rVV10 single point with band energies, 2 runs (28 atoms, 42 k-points, spin-polarised): 2.3 min (bands at 55 k-points) and 2.3 min (bands at 53 k-points) on 16 vCPUs (AMD EPYC).", "Together these used 17 vCPU-hours."]}}